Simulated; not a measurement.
{"formula": "Ba2CaTe3", "space_group": "P-3m1", "property": "point defect", "of": {"defect": "Ba vacancy"}, "method": {"name": "r²SCAN+rVV10 supercell at one k-point, searched from several starting structures in PBEsol, corrected for its size, and set against HSE06's band edges", "program": "VASP 6.6.1, with our DFT code for the band edges and the permittivity, and pydefect 0.10.1 for the correction", "known_error": "This sort of defect wasn't checked systematically, but donors' levels deeper than 0.1 eV were 0.4 eV from measured ones on average, and anion vacancies' 0.6 eV, and localised holes were up to 0.8 eV too deep; formation energies were 0.5 eV off for Schottky and Frenkel pairs, nearly all in halides, and a like calculation of neutral oxygen vacancies was 0.8 eV off."}, "notes": ["Charges from +4 to −2 were calculated, in a supercell of 48 atoms whose images lie 9.6 Å apart. There, at one mean-value k-point, away from Γ, VASP relaxed 43 defect structures with PBEsol, and then, with r²SCAN+rVV10, the best at each charge that the defect held. A relaxation stops, often at its first step in the second functional, once it is predicted to gain under 4 meV more in the first or 8 meV in the second, and that gain is counted. One that runs out of steps may have up to 50 meV left. The size correction (after Kumagai and Oba) uses a static permittivity of 11.4 to 11.5 by axis.", "At a charge of 0 or above, the vacancy's holes can bond the anions around it in many ways. So further starting structures brought those anions together, or moved one towards the empty site. The most promising new structures, if any, were also relaxed in r²SCAN+rVV10, and count where it finds them clearly lower. A still lower one isn't ruled out.", "The remaining notes are on the crystal's structure and ground state.", "The gap in r²SCAN+rVV10 is typically 20 to 30% too narrow, by our tests.", "With spin–orbit coupling a gap in r²SCAN+rVV10 is usually too narrow, so it needn't be nearer the real one than the gap without."], "caution": "Some of these results are doubtful; see the notes after them.", "structure": {"cell": {"a": 4.797, "c": 11.804}, "sites": [["Ba", "2d", "1/3", "2/3", 0.3227], ["Ca", "1a", 0, 0, 0], ["Te", "1b", 0, 0, 0.5], ["Te", "2d", "1/3", "2/3", 0.8551]], "relaxed_in": "r²SCAN+rVV10", "starting_structure": "a calculated one from the Open Quantum Materials Database"}, "values": {"host_band_gap_eV": 2.18, "stable_charges": null, "transition_levels": [{"charges": "0/-1", "above_valence_band_eV": null, "below_conduction_band_eV": null}, {"charges": "-1/-2", "above_valence_band_eV": 0.68, "below_conduction_band_eV": 1.5, "kind": "hole localised at the defect"}], "formation_energy_with_fermi_level_at_valence_band_top_eV": {"+2": 1.34, "0": null, "-1": 2.67, "-2": 3.35}, "formation_energy_with_fermi_level_in_mid_gap_eV": 1.17, "growth_for_these_energies": {"favours_the_defect": "most", "chemical_potentials_from_elements_at_0_K_eV": {"Ba": -4.16}, "in_equilibrium_with": ["the phases into which the crystal would decompose, in its place", "solid BaTe from the Materials Project", "solid BaTe₂ from the Materials Project"]}, "opposite_growth": {"chemical_potentials_from_elements_at_0_K_eV": {"Ba": -0.37}, "in_equilibrium_with": ["the phases into which the crystal would decompose, in its place", "elemental Ca", "solid BaTe from the Materials Project", "solid CaTe from the Materials Project"], "adds_to_formation_energy_eV": 3.78}, "unpaired_electrons": {"-1": 1, "-2": 0}}, "ground_state": {"method": "r²SCAN+rVV10", "program": "our DFT code", "energy_above_hull_meV_per_atom": 24, "magnetic_order": "none"}, "notes_on_the_results": {"notes": ["Aligned by the mean electrostatic potential, HSE06's valence-band top lies 0.25 eV below r²SCAN+rVV10's, and its conduction-band bottom 0.19 eV above r²SCAN+rVV10's, whose gap is 1.73 eV with the supercell's settings. These values leave out spin–orbit coupling, which narrows the ground state's gap by 0.24 eV. Unless it is said below, a deep level stays put while those edges move, so its depth changes by that edge's shift.", "The level (0/−1) isn't given: a further hole may well be held like the one before it, but this method can't show how deeply. At the level (−1/−2) the hole is localised on a pair of Te that were 4.75 Å apart. Its energy is taken from the orbital that it empties, in the distorted cell with that orbital filled, since r²SCAN would spread it out, and moves with the valence-band top from r²SCAN to HSE06.", "At a charge of −2, its 6 nearest Te (at first 3.47 Å away) move about 0.05 Å outwards. At a charge of +2, one Te atom nearby moves 3.0 Å, into the empty site, and then has 4 Te at 2.90 to 3.49 Å. At a charge of −1 the defect has the localised hole. It is shared by two Te, which close from 4.75 to 4.57 Å and hold 52% and 25% of its orbital.", "At a charge of +4 it or the atoms near it can rearrange, but the best such structure that was found misses being stable by 0.35 eV where it comes nearest: one Te atom nearby moves 3.9 Å, into the empty site, and then has 3 Te at 2.86 to 3.27 Å, and 5 atoms have between them formed 4 Te–Te bonds of 2.86 to 3.27 Å.", "These energies put the crystal 24 meV per atom above its competing phases of other formulas, which is within the functional's error, so it is taken as level with them, which narrows the chemical potentials' range or fixes them.", "The following capture's numbers are only for information, and aren't settled, since the energy of one of its two charges isn't. At a charge of +2 the defect can capture an electron from the conduction-band bottom, which frees 1.37 eV. The atoms then move, by 13.9 amu^½ Å in mass-weighted distance, and give 0.90 eV to phonons, so the emission peaks at 0.47 eV. Of that relaxation, 0.08 eV is the correction for the cell's size, mostly for the ions' polarisation beyond it. The motion and its forces are only those within the cell. By the forces that set off that motion, the phonons' mean energy is 9 meV, and so the Huang–Rhys factor is 97. That makes the band 0.21 eV wide at half its height in the cold, and 0.51 eV at 300 K. The two states' parabolas cross 0.06 eV up, which is the classical barrier to capture without light. Any error in HSE06's gap passes into these energies. This capture is at the level (+2/+1), 0.81 eV above the valence-band top and 1.37 eV below the conduction-band bottom. That isn't among the levels above, since the state at a charge of +1 misses being stable by 0.37 eV where it comes nearest. In that state, with one unpaired electron and 82% of the atoms' spin on two Te, one Te atom nearby moves 2.7 Å towards the site, and then has 1 Te at 2.79 Å.", "These further numbers aren't settled. A state at a charge of 0 isn't counted, since this method can't put a further, loosely held hole on the same footing as the trapped first one. If it is counted, then by r²SCAN+rVV10's own states, at +4, +3, +2, +1, 0, −1 and −2, without the trapped one, the metastable (0/−1) lies 0.29 eV above the valence-band top, and (+2/−2) lies 0.50 eV above the valence-band top.", "Whether a charge more positive than 0 is stable isn't known, since that turns on an energy that this method can't give.", "These numbers aren't settled, and are only for information. The charges that came out stable are +2, −1 and −2. With the Fermi level at the valence-band top, the formation energy came out at 1.69 eV at a charge of +4, 2.15 eV at +1 and 2.63 eV or less at 0. A bound isn't a run's energy, but that of the next charge with a weakly bound carrier added. Counted from the valence-band top, the runs put the level (+2/−1) at 0.45 eV.", "With the Fermi level less than 0.50 eV below the conduction-band bottom its energy is below zero, so it would form until it had pushed the Fermi level back.", "At a charge of +2 it has in effect become Te on Ba's site beside a vacancy of Te. No barrier to that change was calculated, so a plain vacancy may persist, with other levels. Only the nearest neighbours are listed, so longer bonds may be left out."]}, "run_times": {"this_property": ["Our DFT code, r²SCAN single point, 2 runs (6 atoms): 6 s (50 k-points) and 13 s (243 k-points) on 4 vCPUs (AMD EPYC).", "Our DFT code, r²SCAN single point with band energies, 2 runs (6 atoms, 50 k-points): 10 s (bands at 20 k-points) and 15 s (bands at 52 k-points) on 4 vCPUs (AMD EPYC).", "Our DFT code, HSE06 single point with band energies (6 atoms, 50 k-points, bands at 1 k-point): 29 s on 16 vCPUs (AMD EPYC).", "Our DFT code, r²SCAN single point with band energies (6 atoms, 72 k-points, bands at 4 k-points): 6 s on 4 vCPUs (AMD EPYC).", "Our DFT code, r²SCAN DFPT Γ-point phonons, permittivity and Born charges with their ground state (6 atoms, 72 k-points, further k-points of its own for the field's response): 21 s on 16 vCPUs (AMD EPYC).", "pydefect, finite-size charge corrections, 55 runs: 1 to 5 s each on 4 vCPUs, summing to 2.2 min.", "Its runs, timed or not, include those on the perfect crystal, and any on an element, but not those behind its hull of competing phases."]}}